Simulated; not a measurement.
{"formula": "SrZnGe2O6", "space_group": "C2/c", "property": "effective masses", "method": {"name": "r²SCAN without spin–orbit coupling or phonons, as the bare bands' conductivity masses, averaged over each edge's carriers at 300 K", "program": "The DFT code and BoltzTraP2 26.3.1", "known_error": "We have no test on bands as narrow as its holes', whose masses depend strongly on the functional, and whose real carriers often hop as small polarons, while in our tests the electrons' masses of 12 semiconductors were 8% off HSE06's."}, "notes": ["A carrier's mass is the harmonic mean over directions.", "The distance to the next band is the least at one k-point, among the states within 0.1 eV of the edge.", "Coordinates of k are in the reciprocal axes of the conventional cell.", "The remaining notes are on the crystal's structure and ground state.", "The gap in r²SCAN is typically 20 to 30% too narrow, by our tests."], "structure": {"cell": {"a": 10.23, "b": 10.454, "c": 5.773, "beta": 110.64}, "sites": [["Sr", "4e", 0, 0.1131, 0.25], ["Zn", "4e", 0, 0.7703, 0.25], ["Ge", "8f", 0.1912, 0.4209, 0.1859], ["O", "8f", 0.1077, 0.278, 0.077], ["O", "8f", 0.1265, 0.0899, 0.697], ["O", "8f", 0.1441, 0.4628, 0.4464]], "relaxed_in": "r²SCAN", "starting_structure": "a calculated one from the Alexandria database"}, "values": {"electron_mass_mₑ": 0.39, "electron_masses_by_direction_mₑ": {"at 4° from c": 0.34, "across that direction": 0.42}, "electron_density_of_states_mass_mₑ": 0.38, "effective_density_of_conduction_states_at_300_K_per_cm3": 6e+18, "conduction_bottom_at": "Γ", "distance_to_the_next_conduction_band_eV": 2.02, "hole_mass_mₑ": 5.0, "hole_masses_by_direction_mₑ": {"at 18° from a": 2.4, "along b": 10, "at 18° from the normal to the ab plane": 11}, "hole_density_of_states_mass_mₑ": 7.3, "effective_density_of_valence_states_at_300_K_per_cm3": 4.9e+20, "valence_top_at": "near k = (0, 0.8, 0)", "distance_to_the_next_valence_band_eV": 0.0}, "ground_state": {"method": "r²SCAN", "program": "dft", "energy_above_hull_meV_per_atom": 67, "magnetic_order": "none"}, "run_times": {"this_property": ["r²SCAN single point with band energies, 6 runs (20 atoms, 36 k-points): from 8 s (bands at 52 k-points) to 32 s (bands at 320 k-points) on 16 vCPUs (AMD EPYC), summing to 2.1 min.", "r²SCAN single point with band energies (20 atoms, 36 k-points, bands at 1 k-point): 10 s on 4 vCPUs (AMD EPYC).", "BoltzTraP2, band interpolation and Boltzmann transport (20 atoms, 10 bands, 628 irreducible k-points): 35 s on 4 vCPUs (AMD EPYC).", "Together these used 37 vCPU-minutes."]}}